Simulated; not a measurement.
{"formula": "RbTl2TiCl6", "space_group": "P-1", "property": "magnetic ground state among collinear orders", "method": {"name": "r²SCAN+U+rVV10 (U = 1.4 eV on Ti)", "program": "dft", "known_error": "On oxides and halides with a U in our tests, it told rightly whether a magnet has a net moment or is an antiferromagnet in 158 of 184, missed measured ordered moments by 0.3 μB on average, and gave an order to 10 of 11 that really have none. Its competing phases and elements may have used any of our builds. Put on one zero, their energies agreed within 0.13 meV per atom in nine of ten, but about one magnetic run in fifty ended in another state."}, "notes": ["The moments are spins alone, and a site's is that within a sphere whose radius is about 0.4 of its atom's shortest bond.", "The values with spin–orbit coupling rest on a further run, with no atom moved and the spins started along c. All the others leave it out.", "In our tests on five chlorides and bromides, the gap in r²SCAN with a U was up to 1.5 eV too narrow.", "A U can give moments to a compound with one d electron that really has none, as it does the metal SrVO₃, and VO₂, whose ions really pair.", "With a U, an order of the d orbitals can distort a crystal far more than it really does."], "caution": "Some of these results are doubtful; see the notes after them.", "values": {"magnetic_order": "ferromagnetic", "kind_of_order_is_decided_in_this_method": false, "net_moment_μB_per_formula_unit": 1.0, "magnetisation_T": 0.039, "site_moments_μB": {"Ti": 0.83}, "with_spin_orbit": {"sizes_of_spin_moments_μB": {"Ti": 0.83}, "net_spin_moment_μB_per_formula_unit": 1.0}, "without_it_on_the_same_k_points": {"sizes_of_spin_moments_μB": {"Ti": 0.83}, "net_spin_moment_μB_per_formula_unit": 1.0}, "list_of_orders": [{"order": "spins opposed in all of the Ti–Ti pairs at 6.98 Å and all at 7.21 Å", "energy_meV_per_magnetic_atom": -0.1}, {"order": "spins opposed in all of the Ti–Ti pairs at 6.98 Å and half at 7.21 Å", "energy_meV_per_magnetic_atom": -0.1}, {"order": "spins opposed in none of the Ti–Ti pairs at 6.98 Å and half at 7.21 Å", "energy_meV_per_magnetic_atom": -0.1}, {"order": "spins opposed in all of the Ti–Ti pairs at 6.98 Å and none at 7.21 Å", "energy_meV_per_magnetic_atom": 0.0}, {"order": "parallel spins", "energy_meV_per_magnetic_atom": 0}]}, "structure": {"cell": {"a": 6.979, "b": 7.208, "c": 7.209, "alpha": 67.82, "beta": 67.4, "gamma": 67.87}, "sites": [["Rb", "1a", 0, 0, 0], ["Tl", "2i", 0.2562, 0.2737, 0.2549], ["Ti", "1h", 0.5, 0.5, 0.5], ["Cl", "2i", 0.1798, 0.6742, 0.3745], ["Cl", "2i", 0.3048, 0.6197, 0.8173], ["Cl", "2i", 0.3856, 0.1852, 0.6723]], "relaxed_in": "r²SCAN+U+rVV10 (U = 1.4 eV on Ti)", "starting_structure": "a calculated one from the Alexandria database"}, "ground_state": {"method": "r²SCAN+U+rVV10", "program": "dft", "energy_above_hull_meV_per_atom": 29}, "notes_on_the_results": {"notes": ["By their coarse meshes of k-points, the list's energies can be several meV off.", "The lowest orders that were compared lie within 1 meV per magnetic atom of each other, so in this method the crystal would order only below about 10 K, if at all, unless other pairs of spins couple more strongly.", "The crystal's relaxation began in space group R3 with 10 atoms in the primitive cell, and didn't keep that symmetry.", "The magnetic order is undecided, since the lowest states are too close to rank with confidence. One of them has opposed spins and no net moment, and the values are for another.", "No state is clearly lower than this one, of those found from 13 collinear starts. The list's distances and energies, per Ti, are from rougher runs with fewer k-points, on the structure relaxed from parallel spins. With the full k-points, and relaxed only where that promised a gain, the best other state lies 0.1 meV per Ti lower. That is so slight that parallel spins are shown by convention. The gap depends on the order: in r²SCAN+U+rVV10 and on the same k-points, another state, with opposed spins and no net moment, has a gap that is 0.21 eV wider. The list leaves out further states, from 0.0 up.", "The electrons with a U may settle in several states, and this is the lowest that a search found in this cell. The orbitals with a U have less symmetry than the starting structure, and the atoms were free to follow. A run that starts from free atoms' orbitals, with high parallel spins, ends instead in a metal. Before DFT's relaxation, which may have begun from a structure that a learned potential had relaxed, that lies 43 meV per atom above the lowest state that a search of the orbitals finds."]}}